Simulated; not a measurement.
{"material": "ScRh on Ge(111)", "family": "metallic compounds on silicon and germanium", "design": {"semiconductor": "Ge", "face": "(111)", "contact": "ScRh"}, "name": "ScRh on Ge(111)", "semiconductor": "Ge", "semiconductor_face": "(111)", "contact": "ScRh", "contact_structure": "relaxed from COD 2310892", "contact_space_group": "Pm-3m", "spin": "none, so any magnetic order is left out", "terminating_element": null, "segregated_element": null, "method": "Periodic cells of alternating semiconductor and contact, each with two interfaces and its own orientation of the contact, which takes the strain. The learned potential PET-MAD chose each cell's endings and arrangement. Our DFT code then relaxed all but the semiconductor's middle in r²SCAN (PAW, 480 eV). A barrier joins r²SCAN's Fermi level to the bulk's HSE06 band edges through the electrostatic potential in that middle, with spin–orbit coupling in the valence edge. It and the interface energy are means of the cell's two interfaces. The interface energy is against the bulk semiconductor and the strained contact, whose strain energy is the learned potential's, at the chemical potentials given, which are in the middle of any range that is left free, and against the pure element for any added atoms. That with no reservoir has each cell at the potentials that favour it least, of those that the two crystals allow. A relaxation has settled once its forces are under 0.12 eV/Å and the next step promises under 0.03 eV, or once they are under 0.35 eV/Å and two steps have gained under 0.03 eV.", "check_against_measurements": {"summary": "This method failed its comparison with measurements on such contacts. Against published barriers of 12 compound contacts on Si and Ge, half of them sputtered nitrides and most with one reading, it was 0.30 eV off (root mean square). The difference between two contacts was 0.36 eV off, which is worse than the 0.26 eV of predicting none, and had the right sign in only 7 of 18 pairs that differ by 0.2 eV or more. Three of the nitrides, including the worst miss, had an amorphous layer at the interface, which the calculation lacks, but it fails without them too. SiGe and interface energies are unchecked. So these values are this method's, and aren't known to be a real contact's.", "properties": {}}, "known_limit": "In the comparison with measurements, six of the seven contacts on Ge whose electron barriers were calculated under 0.35 eV measure 0.49 to 0.60 eV. So a low calculated electron barrier on Ge, or a high one for holes, is probably not a real contact's.", "notes": ["every interface is clean and at 0 K; the search lets the outer 3 to 4 Å of each crystal mix, which for a reactive metal can take up most or all of the contact, as that may be only 11 Å thick", "the search is short and can miss the lowest arrangement, and the barriers have no image lowering or band bending", "the k-mesh is shifted to leave out the zone's centre, so states at a band's very edge aren't sampled; a negative barrier means that the Fermi level lies in the band, and its size is rough", "VASP supplied the band edges' small steps from the k-mesh to the true extrema, and the spin–orbit shift"], "caution": "Some of these results are doubtful; see the notes after them.", "electron_barrier_eV": 0.41, "hole_barrier_eV": 0.24, "hse06_band_gap_eV": 0.65, "interface_energy_J_per_m2": 0.49, "interface_energy_with_no_reservoir_J_per_m2": 0.49, "values_are": "means over the cells", "cells_without_a_result": 0, "barrier_standard_error_eV": 0.14, "barrier_standard_error_is": "from the 0.14 eV by which such a contact's cells usually scatter", "chemical_potentials_against_the_elements_eV": {"Ge": 0.0, "Sc": -1.09, "Rh": -1.09}, "cells": [{"contact_face": "(111)", "contact_strains_percent": [2.1, 2.1], "area_angstrom2": 55.8, "formula": "Ge60Rh24Sc24", "electron_barrier_eV": 0.41, "hole_barrier_eV": 0.24, "interface_energy_J_per_m2": 0.49, "k_mesh": [4, 4, 1], "largest_force_eV_per_angstrom": 0.047, "relaxation_settled": true, "thickest_mixed_layer_angstrom": 1.8, "contact_atoms": 48, "contact_atoms_over_3.6_angstrom_from_the_semiconductors": 27, "structure_from_the_learned_potential": {"lattice_angstrom": [[8.027, 0.0, 0.0], [-4.013, 6.951, 0.0], [-4.237, 2.694, 38.753]], "species": ["Sc", "Sc", "Sc", "Rh", "Rh", "Rh", "Sc", "Sc", "Sc", "Rh", "Rh", "Ge", "Rh", "Ge", "Ge", "Ge", "Ge", "Sc", "Sc", "Ge", "Ge", "Ge", "Ge", "Ge", "Ge", "Ge", "Ge", "Ge", "Ge", "Ge", "Ge", "Ge", "Ge", "Ge", "Ge", "Ge", "Ge", "Ge", "Ge", "Ge", "Ge", "Ge", "Ge", "Ge", "Ge", "Ge", "Ge", "Ge", "Ge", "Ge", "Ge", "Ge", "Ge", "Ge", "Ge", "Ge", "Ge", "Ge", "Ge", "Ge", "Ge", "Ge", "Ge", "Ge", "Ge", "Ge", "Ge", "Ge", "Sc", "Ge", "Ge", "Ge", "Ge", "Ge", "Ge", "Rh", "Rh", "Rh", "Sc", "Sc", "Sc", "Rh", "Rh", "Rh", "Sc", "Sc", "Sc", "Rh", "Rh", "Rh", "Sc", "Sc", "Sc", "Rh", "Rh", "Rh", "Sc", "Sc", "Sc", "Rh", "Rh", "Rh", "Sc", "Sc", "Sc", "Rh", "Rh", "Rh"], "cartesian_positions_angstrom": [[7.241, 1.207, -15.953], [-0.789, 5.805, -15.942], [3.193, 3.505, -15.892], [5.915, 3.507, -15.125], [1.819, 5.843, -14.978], [1.825, 1.182, -14.967], [4.525, 1.18, -14.087], [4.525, 5.819, -14.096], [0.619, 3.508, -13.857], [7.067, 1.223, -13.229], [-1.022, 5.766, -13.197], [5.892, 3.47, -12.724], [3.326, 3.503, -12.54], [2.198, 5.9, -12.486], [2.209, 1.107, -12.468], [0.172, 1.466, -11.005], [0.1, 5.561, -11.016], [5.306, 1.431, -10.907], [4.896, 5.255, -10.911], [1.615, 3.532, -10.805], [-1.981, 3.477, -8.878], [0.025, 0.058, -8.751], [0.014, 6.879, -8.736], [2.066, 3.474, -8.437], [6.027, 1.17, -7.825], [4.109, 4.644, -7.793], [2.044, 1.113, -7.788], [-0.017, 4.585, -7.761], [2.007, 1.158, -5.325], [0.0, 4.634, -5.325], [6.02, 1.158, -5.325], [4.013, 4.634, -5.325], [4.013, 2.317, -4.506], [2.007, 5.793, -4.506], [0.0, 2.317, -4.506], [-2.007, 5.793, -4.506], [4.013, 2.317, -2.048], [2.007, 5.793, -2.048], [0.0, 2.317, -2.048], [-2.007, 5.793, -2.048], [-2.007, 3.476, -1.229], [-4.013, 6.951, -1.229], [2.007, 3.476, -1.229], [0.0, 6.951, -1.229], [6.02, 3.476, 1.229], [4.013, 6.951, 1.229], [2.007, 3.476, 1.229], [0.0, 6.951, 1.229], [0.0, 4.634, 2.048], [2.007, 1.158, 2.048], [4.013, 4.634, 2.048], [6.02, 1.158, 2.048], [0.0, 4.634, 4.506], [2.007, 1.158, 4.506], [4.013, 4.634, 4.506], [6.02, 1.158, 4.506], [2.007, 5.793, 5.325], [4.013, 2.317, 5.325], [-2.007, 5.793, 5.325], [0.0, 2.317, 5.325], [-0.04, 2.269, 7.748], [-1.965, 5.841, 7.784], [4.047, 2.234, 7.791], [1.944, 5.784, 7.833], [1.98, 3.398, 8.55], [4.0, 6.911, 8.601], [-1.958, 3.533, 8.648], [-0.009, 6.899, 8.909], [4.113, 2.087, 10.705], [-1.099, 4.15, 10.944], [1.394, 3.126, 10.948], [-3.867, 6.914, 11.064], [-0.702, 6.418, 12.049], [3.225, 4.437, 12.08], [6.603, 1.475, 12.228], [1.731, 1.331, 12.612], [5.483, 3.627, 12.873], [1.616, 6.207, 12.99], [0.321, 3.835, 13.553], [4.413, 6.214, 13.753], [4.23, 1.524, 13.828], [-1.039, 6.125, 14.614], [2.966, 3.856, 14.605], [7.048, 1.565, 14.659], [1.657, 6.161, 15.567], [1.626, 1.579, 15.554], [5.685, 3.856, 15.577], [0.313, 3.863, 16.415], [4.345, 6.197, 16.469], [4.313, 1.558, 16.494], [7.007, 1.553, 17.403], [2.991, 3.881, 17.371], [-1.021, 6.192, 17.375], [1.654, 6.193, 18.287], [1.651, 1.564, 18.289], [5.667, 3.881, 18.297], [0.314, 3.879, 19.184], [4.344, 6.194, 19.212], [4.32, 1.566, 19.204], [7.006, 1.57, 20.105], [2.992, 3.879, 20.096], [-1.028, 6.199, 20.123], [1.655, 6.196, 20.968], [1.65, 1.566, 21.015], [5.67, 3.883, 21.021], [0.293, 3.911, 21.938], [4.359, 6.203, 21.997], [4.309, 1.539, 21.939]]}, "structure_relaxed_in_r2scan": {"lattice_angstrom": [[8.027, 0.0, 0.0], [-4.013, 6.951, 0.0], [-4.171, 2.642, 38.803]], "species": ["Sc", "Sc", "Sc", "Rh", "Rh", "Rh", "Sc", "Sc", "Sc", "Rh", "Rh", "Ge", "Rh", "Ge", "Ge", "Ge", "Ge", "Sc", "Sc", "Ge", "Ge", "Ge", "Ge", "Ge", "Ge", "Ge", "Ge", "Ge", "Ge", "Ge", "Ge", "Ge", "Ge", "Ge", "Ge", "Ge", "Ge", "Ge", "Ge", "Ge", "Ge", "Ge", "Ge", "Ge", "Ge", "Ge", "Ge", "Ge", "Ge", "Ge", "Ge", "Ge", "Ge", "Ge", "Ge", "Ge", "Ge", "Ge", "Ge", "Ge", "Ge", "Ge", "Ge", "Ge", "Ge", "Ge", "Ge", "Ge", "Sc", "Ge", "Ge", "Ge", "Ge", "Ge", "Ge", "Rh", "Rh", "Rh", "Sc", "Sc", "Sc", "Rh", "Rh", "Rh", "Sc", "Sc", "Sc", "Rh", "Rh", "Rh", "Sc", "Sc", "Sc", "Rh", "Rh", "Rh", "Sc", "Sc", "Sc", "Rh", "Rh", "Rh", "Sc", "Sc", "Sc", "Rh", "Rh", "Rh"], "cartesian_positions_angstrom": [[7.134, 1.216, -15.966], [-0.909, 5.796, -15.96], [3.081, 3.51, -15.91], [5.776, 3.497, -15.106], [1.739, 5.815, -15.032], [1.734, 1.191, -15.011], [4.424, 1.173, -14.096], [4.424, 5.817, -14.065], [0.448, 3.484, -13.911], [6.986, 1.124, -13.24], [-1.037, 5.811, -13.231], [5.757, 3.442, -12.686], [3.129, 3.504, -12.928], [1.914, 5.908, -12.564], [2.005, 1.048, -12.539], [0.102, 1.549, -11.0], [-0.053, 5.45, -10.954], [5.394, 1.469, -10.848], [5.107, 5.214, -10.854], [1.684, 3.538, -10.916], [-1.922, 3.441, -8.816], [0.068, 0.03, -8.773], [0.045, 6.87, -8.725], [2.119, 3.455, -8.506], [6.066, 1.128, -7.81], [4.144, 4.613, -7.78], [2.069, 1.106, -7.79], [0.041, 4.575, -7.767], [2.007, 1.158, -5.325], [0.0, 4.634, -5.325], [6.02, 1.158, -5.325], [4.013, 4.634, -5.325], [4.013, 2.317, -4.506], [2.007, 5.793, -4.506], [0.0, 2.317, -4.506], [-2.007, 5.793, -4.506], [4.013, 2.317, -2.048], [2.007, 5.793, -2.048], [0.0, 2.317, -2.048], [-2.007, 5.793, -2.048], [-2.007, 3.476, -1.229], [-4.013, 6.951, -1.229], [2.007, 3.476, -1.229], [0.0, 6.951, -1.229], [6.02, 3.476, 1.229], [4.013, 6.951, 1.229], [2.007, 3.476, 1.229], [0.0, 6.951, 1.229], [0.0, 4.634, 2.048], [2.007, 1.158, 2.048], [4.013, 4.634, 2.048], [6.02, 1.158, 2.048], [0.0, 4.634, 4.506], [2.007, 1.158, 4.506], [4.013, 4.634, 4.506], [6.02, 1.158, 4.506], [2.007, 5.793, 5.325], [4.013, 2.317, 5.325], [-2.007, 5.793, 5.325], [0.0, 2.317, 5.325], [-0.02, 2.256, 7.743], [-1.947, 5.866, 7.778], [4.059, 2.259, 7.802], [1.951, 5.788, 7.82], [1.974, 3.417, 8.552], [4.003, 6.904, 8.605], [-1.932, 3.554, 8.612], [0.019, 6.921, 8.875], [4.046, 1.992, 10.765], [-1.126, 4.077, 10.939], [1.393, 3.167, 10.946], [-3.888, 6.948, 11.07], [-0.789, 6.28, 12.123], [3.225, 4.424, 12.092], [6.539, 1.444, 12.237], [1.77, 1.298, 12.541], [5.462, 3.645, 12.915], [1.555, 6.181, 13.028], [0.319, 3.796, 13.601], [4.385, 6.216, 13.78], [4.2, 1.507, 13.852], [-1.057, 6.133, 14.659], [2.958, 3.865, 14.67], [7.03, 1.574, 14.679], [1.638, 6.156, 15.595], [1.599, 1.584, 15.581], [5.672, 3.851, 15.598], [0.294, 3.861, 16.454], [4.335, 6.197, 16.499], [4.29, 1.552, 16.529], [6.979, 1.537, 17.419], [2.977, 3.874, 17.396], [-1.05, 6.189, 17.406], [1.627, 6.182, 18.317], [1.631, 1.553, 18.322], [5.646, 3.858, 18.326], [0.287, 3.852, 19.205], [4.308, 6.172, 19.238], [4.293, 1.546, 19.238], [6.975, 1.53, 20.133], [2.957, 3.854, 20.124], [-1.063, 6.168, 20.146], [1.607, 6.157, 21.01], [1.616, 1.532, 21.047], [5.64, 3.848, 21.044], [0.262, 3.846, 21.961], [4.293, 6.15, 22.006], [4.275, 1.51, 21.981]]}}], "notes_on_the_results": {"notes": ["in its cell the two crystals have mixed, so the interface isn't abrupt: the barrier there is that of the mixed layer found, and not of the contact's own crystal and face, and the interface energy includes the heat of that reaction, as far as this thin cell and short search let it go"]}, "run_times": ["structure search with the learned potential PET-MAD (108 atoms): 435 s on 16 vCPUs (Intel Xeon).", "r²SCAN relaxation in our DFT code (108 atoms): 172 s on 16 vCPUs (AMD EPYC).", "r²SCAN single point in our DFT code (108 atoms): 667 s on 16 vCPUs (Intel Xeon)."]}